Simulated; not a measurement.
{"formula": "C10H8Cl2I2N2Pt", "space_group": "C2/c", "property": "spin–orbit splittings at the band edges", "method": {"name": "r²SCAN with spin–orbit coupling", "program": "dft", "known_error": "In our tests on 11 semiconductors with no atom heavier than tellurium, r²SCAN's split-off energies were typically 5% under the measured ones (in Carrier and Wei, arXiv:cond-mat/0403409), while its gaps are usually too narrow, and its spin splittings have had only one test against measurement (Sakano et al., arXiv:1205.3005)."}, "notes": ["The bands, and so the gap, were made self-consistent with spin–orbit coupling, with no atom moved.", "The crystal has an inversion, which with time reversal keeps every level twofold, so no band's spins are split.", "Coordinates of k are in the reciprocal axes of the conventional cell.", "The remaining notes are on the crystal's structure and ground state.", "In a crystal of molecules, the gap in r²SCAN+rVV10 was typically 35 to 45% narrower than by G₀W₀ in our tests.", "With spin–orbit coupling a gap in r²SCAN+rVV10 is usually too narrow, so it needn't be nearer the real one than the gap without."], "values": {"r²SCAN_gap_without_the_coupling_eV": 2.59, "r²SCAN_gap_with_the_coupling_eV": 2.41, "valence_top_at": "zone-boundary point k = (0.5, 0.5, 0)", "conduction_bottom_at": "near k = (0.96, 0.4, 0)", "valence_spin_splitting_meV": 0, "valence_spin_splitting_coefficient_α_eV_Å": 0, "conduction_spin_splitting_meV": 0, "conduction_spin_splitting_coefficient_α_eV_Å": 0}, "structure": {"cell": {"a": 25.175, "b": 4.149, "c": 16.248, "beta": 126.17}, "sites": [["N", "8f", 0.0685, 0.0933, 0.1489], ["H", "8f", 0.0039, 0.3892, 0.152], ["H", "8f", 0.0823, 0.497, 0.3397], ["H", "8f", 0.1392, 0.1859, 0.656], ["H", "8f", 0.1931, 0.2485, 0.4369], ["Pt", "4a", 0, 0, 0], ["C", "8f", 0.0526, 0.2844, 0.1984], ["C", "8f", 0.0964, 0.3431, 0.3017], ["C", "8f", 0.1291, 0.0369, 0.6999], ["C", "8f", 0.1586, 0.2065, 0.3557], ["C", "8f", 0.1753, 0.0188, 0.3034], ["I", "8f", 0.2295, 0.3296, 0.1193], ["Cl", "8f", 0.0748, 0.1185, 0.9662]], "relaxed_in": "r²SCAN+rVV10", "starting_structure": "a measured one from the Crystallography Open Database"}, "ground_state": {"method": "r²SCAN+rVV10", "program": "dft", "energy_above_hull_meV_per_atom": 302, "magnetic_order": "none"}, "notes_on_the_results": {"notes": ["Without the coupling, neither edge is a threefold level that lies clear of the other bands, so no split-off energy is given."]}, "run_times": {"this_property": ["r²SCAN single point, 2 runs (50 atoms): 7 s (24 k-points) and 31 s (81 k-points) on 16 vCPUs.", "r²SCAN single point with band energies, 2 runs (50 atoms, 24 k-points): 17 s (bands at 22 k-points) and 36 s (bands at 45 k-points) on 16 vCPUs.", "r²SCAN+SOC single point with band energies (50 atoms, 24 k-points, with a search for the band edges over many further k-points): 47 s on 16 vCPUs (Intel Xeon).", "Together these used 37 vCPU-minutes."]}}